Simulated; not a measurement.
{"material": "amorphous Si₈₅Ge₉Al₆ oxide", "family": "silicate glasses and oxynitrides", "design": {"base": "Si", "second": "Ge", "second_percent": 9, "third": "Al", "third_percent": 6, "fourth": null, "fourth_percent": 0, "nitrogen": 0}, "nominal_atomic_percent": {"Al": 2.02, "Ge": 3.03, "O": 66.33, "Si": 28.62}, "method": "One cell of this glass, which learned potentials quenched from the melt and DFT then relaxed. One cell's values scatter about the glass's. Springs kept the hot anions from pairing. So fast a quench leaves more disorder than a real glass has, and the composition may really crystallise or unmix. VASP then calculated the cells in r²SCAN+rVV10 at one k-point, without spin. A cell counts as relaxed if no force is over 0.15 eV/Å. A learned potential proposes how the ions follow a strain or a field, and directions in which it slides are pinned. That can leave one cell's modulus a fifth too high. The moduli are Voigt's averages, an upper bound. Neighbours are counted within 1.32 times the cation's usual distance to its three nearest anions, and their means are over the cations. The mean bond length averages each kind of bond's median. The formation energy is from the elements' crystals and molecules, whose runs had their own cutoff and k-meshes, with no correction. The electrons' responses are plain r²SCAN's. The spectrum is of independent electrons on a finer mesh, with the empty bands raised by HSE06's shift. Tauc's line is fitted where α is 30,000 to 100,000 per cm, and no gap is given where it ends well below the cells' lowest transitions. The index is at 633 nm, from ε∞ in a finite field, with that spectrum's dispersion.", "check_against_measurements": {"summary": "Against measurements on dense films and bulk glasses of oxides and oxynitrides, this method's mean error, and its root-mean-square error in a change, were: density 1% low and 5% (45 cases); Young's modulus 18% low and 21% (29 cases); index 1% high and 3% (34 cases); dielectric constant κ 3% low and 37% (76 cases); Tauc gap 13% low and 23% (31 cases, and 1 with no value). Over amorphous materials of all sorts, they were 1% high and 2% for 50 bond lengths, and 1% high and 13% for 53 coordination numbers. No formation energy or thermal conductivity was compared.", "properties": {"density": {"bar": "met", "least_change_taken_as_resolved": "12%"}, "Young's modulus": {"bar": "missed, with an error in a change of 21% (23% among films), against a bar of 11% and 64% for predicting no change", "least_change_taken_as_resolved": "26%"}, "refractive index": {"bar": "missed, with an error in a change of 4.1% among films, against a bar of 3.5% and 19% for predicting no change", "least_change_taken_as_resolved": "7%"}, "dielectric constant κ": {"bar": "missed, with an error in a change of 37% (45% among films), against a bar of 15% and 90% for predicting no change", "least_change_taken_as_resolved": "57%"}, "Tauc gap": {"bar": "missed, with an error in a change of 23%, against a bar of 9% and 39% for predicting no change", "least_change_taken_as_resolved": "26%"}, "mean bond length": {"bar": "missed, with an error in a change of 2.7% among films, against a bar of 2% and 22% for predicting no change", "least_change_taken_as_resolved": "4%"}, "mean coordination number": {"bar": "missed, with an error in a change of 13% (15% among films), against a bar of 10% and 69% for predicting no change", "least_change_taken_as_resolved": "17%"}}}, "atoms_in_the_cell": {"Al": 2, "Ge": 3, "O": 65, "Si": 28}, "density_g_per_cm3": 2.405, "youngs_modulus_gpa": 73.014, "mean_coordination": 4.0, "mean_bond_length_angstrom": 1.64, "formation_energy_ev_per_atom": -2.891, "static_dielectric_constant": 3.985, "refractive_index": 1.481, "tauc_gap_ev": 7.254, "bulk_modulus_gpa": 38.85, "shear_modulus_gpa": 30.762, "electronic_dielectric_constant": 2.172, "hse06_gap_between_levels_at_gamma_ev": 6.886, "failures": [], "structure_from_the_learned_potential": {"cubic_cell_side_angstrom": 11.338, "positions_angstrom": {"Al": [[6.764, 9.23, 5.326], [4.231, 8.925, 6.505]], "Ge": [[0.084, 3.134, 4.949], [6.756, 0.647, 10.328], [6.659, 4.387, 6.48]], "O": [[5.248, 7.026, 2.831], [10.296, 10.726, 3.747], [10.642, 8.05, 8.056], [5.414, 0.894, 0.052], [1.437, 9.861, 3.794], [6.86, 10.737, 4.545], [9.842, 3.81, 5.12], [8.469, 3.995, 2.9], [0.4, 8.304, 10.459], [2.667, 4.241, 11.336], [3.603, 7.368, 6.898], [8.733, 8.369, 11.146], [7.549, 5.044, 5.173], [7.885, 10.838, 11.011], [0.104, 4.036, 10.671], [5.016, 1.117, 5.337], [5.06, 8.983, 9.277], [6.067, 0.025, 8.842], [1.528, 0.782, 7.678], [0.071, 1.665, 4.017], [9.853, 6.454, 6.32], [6.454, 4.251, 9.639], [7.188, 1.99, 4.094], [7.324, 6.671, 9.762], [0.798, 3.023, 6.538], [2.52, 11.331, 1.84], [4.292, 2.779, 1.454], [0.01, 0.477, 1.562], [7.711, 9.309, 8.877], [5.134, 8.554, 4.932], [9.203, 1.483, 2.493], [4.974, 5.275, 0.894], [10.066, 10.101, 9.599], [1.687, 8.802, 1.436], [0.993, 4.229, 3.948], [0.396, 10.429, 6.04], [5.277, 3.716, 5.724], [1.859, 3.062, 9.006], [2.96, 5.153, 5.388], [6.236, 5.75, 7.501], [7.737, 1.981, 9.884], [6.935, 2.415, 1.505], [2.945, 8.267, 10.508], [5.924, 9.474, 6.958], [9.588, 5.914, 10.911], [8.118, 8.216, 5.25], [9.376, 6.258, 3.851], [3.042, 10.158, 6.604], [2.896, 7.428, 4.392], [7.441, 3.168, 7.464], [10.726, 8.364, 4.706], [11.084, 5.578, 8.579], [7.327, 6.488, 1.062], [3.392, 2.434, 7.003], [3.118, 4.809, 2.623], [1.19, 9.727, 8.428], [1.593, 1.887, 0.032], [5.376, 0.707, 2.737], [9.152, 3.997, 9.255], [5.234, 7.863, 0.352], [4.72, 6.395, 9.581], [3.84, 9.277, 2.806], [1.12, 6.687, 6.516], [3.238, 2.819, 4.387], [1.507, 10.616, 10.952]], "Si": [[7.698, 3.35, 9.063], [6.224, 9.793, 8.525], [5.472, 1.694, 1.463], [11.064, 6.653, 7.364], [1.669, 8.994, 11.174], [5.72, 6.649, 1.317], [10.335, 4.906, 9.864], [1.403, 0.458, 0.733], [4.235, 2.5, 5.639], [0.028, 9.835, 4.583], [2.614, 6.663, 5.856], [3.742, 4.275, 1.221], [1.557, 3.307, 10.581], [2.605, 4.281, 4.061], [11.237, 9.08, 9.122], [1.592, 10.605, 7.134], [6.143, 5.765, 9.12], [8.625, 9.658, 10.184], [10.566, 0.774, 2.951], [8.854, 4.781, 4.261], [1.877, 2.339, 7.555], [7.968, 2.474, 2.751], [6.117, 0.753, 4.196], [2.365, 9.844, 2.494], [9.471, 7.39, 5.028], [4.252, 7.989, 3.677], [8.256, 6.823, 11.088], [4.466, 7.852, 10.266]]}}, "structure_relaxed_by_dft": {"cubic_cell_side_angstrom": 11.315, "positions_angstrom": {"Al": [[6.762, 9.212, 5.317], [4.238, 8.904, 6.499]], "Ge": [[0.069, 3.123, 4.939], [6.721, 0.649, 10.309], [6.648, 4.386, 6.44]], "O": [[5.243, 7.002, 2.833], [10.273, 10.695, 3.746], [10.588, 8.039, 8.053], [5.368, 0.879, 0.05], [1.45, 9.851, 3.793], [6.857, 10.719, 4.541], [9.798, 3.791, 5.099], [8.454, 3.991, 2.861], [0.392, 8.281, 10.449], [2.665, 4.243, 11.313], [3.611, 7.348, 6.894], [8.714, 8.356, 11.13], [7.522, 5.054, 5.124], [7.849, 10.82, 11.005], [0.1, 4.025, 10.661], [5.005, 1.121, 5.335], [5.06, 8.947, 9.248], [6.03, 0.026, 8.822], [1.536, 0.778, 7.679], [0.082, 1.657, 4.001], [9.829, 6.431, 6.307], [6.435, 4.231, 9.599], [7.163, 2.004, 4.076], [7.302, 6.659, 9.749], [0.784, 3.009, 6.527], [2.533, 0.004, 1.836], [4.269, 2.773, 1.473], [0.014, 0.46, 1.559], [7.707, 9.304, 8.861], [5.137, 8.532, 4.93], [9.179, 1.471, 2.485], [4.971, 5.257, 0.892], [10.053, 10.101, 9.601], [1.706, 8.783, 1.44], [0.967, 4.23, 3.939], [0.396, 10.409, 6.038], [5.253, 3.733, 5.686], [1.854, 3.064, 8.992], [2.929, 5.143, 5.385], [6.24, 5.751, 7.471], [7.719, 1.963, 9.842], [6.91, 2.391, 1.483], [2.937, 8.238, 10.477], [5.927, 9.456, 6.939], [9.57, 5.899, 10.894], [8.117, 8.201, 5.23], [9.38, 6.247, 3.825], [3.043, 10.129, 6.591], [2.893, 7.422, 4.394], [7.433, 3.16, 7.419], [10.73, 8.337, 4.705], [11.066, 5.567, 8.568], [7.323, 6.467, 1.076], [3.385, 2.446, 6.992], [3.102, 4.817, 2.622], [1.19, 9.69, 8.415], [1.594, 1.889, 0.037], [5.354, 0.695, 2.74], [9.134, 3.983, 9.229], [5.228, 7.839, 0.348], [4.701, 6.365, 9.555], [3.855, 9.264, 2.808], [1.115, 6.697, 6.52], [3.209, 2.811, 4.375], [1.515, 10.591, 10.929]], "Si": [[7.683, 3.334, 9.023], [6.219, 9.773, 8.504], [5.44, 1.678, 1.463], [11.031, 6.646, 7.36], [1.669, 8.968, 11.153], [5.718, 6.628, 1.318], [10.313, 4.892, 9.846], [1.408, 0.459, 0.731], [4.219, 2.505, 5.622], [0.039, 9.814, 4.579], [2.604, 6.655, 5.858], [3.732, 4.27, 1.225], [1.555, 3.307, 10.565], [2.58, 4.277, 4.052], [11.206, 9.064, 9.113], [1.595, 10.58, 7.129], [6.13, 5.749, 9.09], [8.609, 9.651, 10.178], [10.542, 0.763, 2.943], [8.834, 4.776, 4.225], [1.872, 2.337, 7.546], [7.947, 2.469, 2.726], [6.104, 0.756, 4.194], [2.38, 9.832, 2.495], [9.466, 7.37, 5.011], [4.254, 7.971, 3.676], [8.242, 6.809, 11.072], [4.457, 7.824, 10.238]]}}, "run_times": ["melt and quench on the learned potential PET-MAD-S 1.6 (with VASP's single points, to correct its pressure), 6 runs (98 to 101 atoms): 5,626 to 8,913 s each on 4 vCPUs (AMD EPYC).", "r²SCAN+rVV10 relaxation in VASP, 6 runs (98 to 101 atoms): 393 to 1,511 s each on 16 vCPUs (AMD EPYC, Intel Xeon).", "r²SCAN response to a field in VASP, 4 runs (98 to 101 atoms): 1,288 to 2,755 s each on 16 vCPUs (AMD EPYC).", "r²SCAN+rVV10 force constants in VASP, 4 runs (98 to 101 atoms): 992 to 1,789 s each on 16 vCPUs (AMD EPYC, Intel Xeon).", "r²SCAN+rVV10 elastic constants in VASP, 6 runs (98 to 101 atoms): 1,671 to 3,699 s each on 16 vCPUs (AMD EPYC, Intel Xeon).", "HSE06 levels in VASP, 4 runs (98 to 101 atoms): 184 to 210 s each on 16 vCPUs (AMD EPYC).", "r²SCAN optical spectrum in VASP, 4 runs (98 to 101 atoms): 548 to 1,084 s each on 16 vCPUs (AMD EPYC).", "r²SCAN response to a field in VASP (again, by damped steps, as the Born charges had missed their sum rule), 2 runs (101 atoms): 2,436 to 3,409 s each on 16 vCPUs (AMD EPYC)."]}